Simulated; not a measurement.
{"formula": "BaIrO4", "space_group": "P-1", "property": "electric field gradients and quadrupole couplings", "method": {"name": "r²SCAN", "program": "dft", "known_error": "These runs use the DFT code's usual PAW data, as the ground state did."}, "notes": ["The gradients are for atoms at rest. Vzz is the tensor's principal value of largest size. A coupling is the size of eQVzz/h, for the isotope's tabulated quadrupole moment Q (Stone, IAEA, INDC(NDS)-0833, 2021). A site's number counts its element's sites in the structure's order.", "Spin–orbit coupling is left out, which can move the gradients at and beside Ir. In our tests it moved some heavy elements' by next to nothing, and Bi's in Bi₂Se₃ by over half.", "The gradients are those of the magnetic state, whose order, uneven filling of the orbitals or slight distortion can give a site a gradient or an asymmetry that the structure's symmetry forbids. Where it makes a site's atoms differ, the largest is given. An NQR line leaves out the hyperfine field of that order, which would split it.", "The gradient at Ir depends on how its open d shell is filled, which spin–orbit coupling, left out here, can change. In our tests on four salts of Fe with nearly degenerate d orbitals, the splittings were mostly 1.6 to 3 times too large.", "The remaining notes are on the crystal's structure and ground state.", "The magnetic orders were compared without spin–orbit coupling, which is strong on Ir, and can change which is lowest.", "r²SCAN can choose the wrong magnetic order, or give one to a crystal that really has none."], "caution": "Some of these results are doubtful; see the notes after them.", "values": {"sites": {"Ba": {"Vzz_1e21_V_per_m2": 8.81, "asymmetry": 0.07, "isotope": "137Ba", "quadrupole_coupling_size_MHz": 50.3, "highest_NQR_line_MHz": 25.2}, "Ir": {"Vzz_1e21_V_per_m2": -26.8, "asymmetry": 0.86, "Vzz_axis": "at 85° to its shortest bond (to O)", "isotope": "191Ir", "quadrupole_coupling_size_MHz": 528, "highest_NQR_line_MHz": 295}, "O1": {"Vzz_1e21_V_per_m2": 9.33, "asymmetry": 0.26, "isotope": "17O", "quadrupole_coupling_size_MHz": 5.77, "highest_NQR_line_MHz": 1.71}, "O2": {"Vzz_1e21_V_per_m2": 8.22, "asymmetry": 0.85, "isotope": "17O", "quadrupole_coupling_size_MHz": 5.09, "highest_NQR_line_MHz": 1.38}, "O3": {"Vzz_1e21_V_per_m2": 9.72, "asymmetry": 0.42, "isotope": "17O", "quadrupole_coupling_size_MHz": 6.01, "highest_NQR_line_MHz": 1.75}, "O4": {"Vzz_1e21_V_per_m2": 7.13, "asymmetry": 0.36, "isotope": "17O", "quadrupole_coupling_size_MHz": 4.41, "highest_NQR_line_MHz": 1.29}}}, "structure": {"cell": {"a": 5.677, "b": 6.207, "c": 6.346, "alpha": 102.33, "beta": 109.86, "gamma": 100.52}, "sites": [["Ba", "2i", 0.1447, 0.2479, 0.3365], ["Ir", "2i", 0.4966, 0.2516, 0.9962], ["O", "2i", 0.2091, 0.139, 0.7269], ["O", "2i", 0.3077, 0.9627, 0.0667], ["O", "2i", 0.3224, 0.6602, 0.6849], ["O", "2i", 0.3229, 0.5075, 0.0783]], "relaxed_in": "r²SCAN", "starting_structure": "a calculated one from the Alexandria database"}, "ground_state": {"method": "r²SCAN", "program": "dft", "energy_above_hull_meV_per_atom": 71, "magnetic_order": "antiferromagnetic", "kind_of_order_is_decided_in_this_method": false}, "notes_on_the_results": {"notes": ["By Löwdin's projections in the DFT code, Ir's d orbitals hold 6.64 electrons, and dxy + dx²−y² − (dxz + dyz)/2 − dz² is −0.39, with z along the axis of Vzz. These counts move charge from anions to cations, so they compare only between sites with like neighbours, and to about 0.03 electron. A positive imbalance makes Vzz more positive, but uneven p orbitals, which aren't counted, often outweigh it.", "The gradient at Ir is less sure than the known error says.", "Where the asymmetry is near 1, Vzz's sign and axis say little.", "The remaining notes are on the crystal's structure and ground state.", "The crystal's relaxation began in space group C2/c with 12 atoms in the primitive cell, and didn't keep that symmetry.", "The magnetic order is undecided, since the lowest states are too close to rank with confidence.", "Without a U, the gap in r²SCAN of a compound with moments on an open d shell can be several times too narrow.", "We don't give the band gap with spin–orbit coupling, which is in doubt."]}, "run_times": {"this_property": ["r²SCAN single point with electric field gradients (24 atoms, 120 k-points, spin-polarised): 84 s on 16 vCPUs (Intel Xeon).", "r²SCAN single point (24 atoms, 120 k-points, spin-polarised): 52 s on 16 vCPUs (AMD EPYC).", "Together these used 36 vCPU-minutes."]}}